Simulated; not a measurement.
{"formula": "CoGaAlO4", "space_group": "P4_122", "property": "relaxed structure and formation energy", "method": {"name": "r²SCAN+U (U = 2.3 eV on Co)", "program": "dft", "known_error": "On oxides and halides with a U in our tests, it missed measured formation enthalpies by 0.03 eV per atom and volumes by 1% on average. Its competing phases and elements may have used any of our builds. Put on one zero, their energies agreed within 0.13 meV per atom in nine of ten, but about one magnetic run in fifty ended in another state."}, "notes": ["A learned potential took the relaxation's first steps, and DFT finished it. No distortion of lower symmetry was looked for, except any that an order of spins or orbitals brings, so the crystal may be unstable against one.", "The hull is built from a list of measured and predicted phases of these elements, in the same method. Most of those were relaxed by a learned potential and then loosely by DFT, which in a few left the potential's cell as it was.", "The energies of the metals with a U, and of O₂, F₂ and Cl₂, each have a shift that is fitted to measured formation enthalpies.", "A label such as O1 counts that element's sites, in the structure's order.", "The formation energy is relative to Co's fitted energy, α-Ga, fcc Al and O₂'s fitted energy.", "In our tests on oxides, the gap in r²SCAN with a U missed measured ones by 0.5 eV on average, and was about as often too wide as too narrow.", "r²SCAN+U can choose the wrong magnetic order, or give one to a crystal that really has none."], "caution": "Some of these results are doubtful; see the notes after them.", "values": {"formation_energy_eV_per_atom": -2.391, "energy_above_hull_meV_per_atom": 4, "band_gap_eV": 3.33, "gap_is_direct": true, "least_direct_gap_eV": 3.33, "density_g_per_cm3": 5.23, "volume_Å3_per_atom": 9.96, "magnetic_order": "antiferromagnetic", "kind_of_order_is_decided_in_this_method": true, "net_moment_μB_per_formula_unit": 0.0, "dimensions_of_bonding": 3, "is_polar": false, "nearest_neighbours_Å": {"Al–O": 1.92, "Co–O": 1.97, "Ga–O": 1.99}, "neighbours": {"Co": "4 O (2 at 1.97 and 2 at 1.98 Å) [CoO₄ tetrahedron]", "Ga": "6 O at 1.99 Å [GaO₆ octahedron, angles 82 to 99°]", "Al": "6 O at 1.92 Å [AlO₆ octahedron, angles 83 to 97°]", "O1": "1 Al at 1.92 Å, 1 Co at 1.98 Å and 2 Ga at 1.99 Å", "O2": "2 Al at 1.92 Å, 1 Co at 1.97 Å and 1 Ga at 1.99 Å"}, "shortest_distances_of_other_pairs_Å": {"Al–Al": 2.88, "Ga–Al": 2.91, "Ga–Ga": 2.94, "Co–Al": 3.39, "Co–Ga": 3.39, "Co–Co": 3.56}, "lowest_mixture_of_other_formulas": [{"formula": "CoAl2O4", "space_group": "Fd-3m", "share_of_atoms": 0.5, "formation_energy_eV_per_atom": -2.834, "structure_is_from": "the Materials Project"}, {"formula": "CoGa2O4", "space_group": "Fd-3m", "share_of_atoms": 0.5, "formation_energy_eV_per_atom": -1.956, "structure_is_from": "the Materials Project"}], "energy_above_that_mixture_meV_per_atom": 4}, "structure": {"cell": {"a": 5.824, "c": 8.22}, "sites": [["Co", "4c", 0.2498, 0.2498, 0.375], ["Ga", "4a", 0, 0.2556, 0], ["Al", "4b", 0.5, 0.2558, 0], ["O", "8d", 0.0319, 0.258, 0.7589], ["O", "8d", 0.2582, 0.4778, 0.9826]], "relaxed_in": "r²SCAN+U (U = 2.3 eV on Co)", "before_relaxation": {"source": "a calculated one from the Open Quantum Materials Database", "space_group": "P4_122", "cell": {"a": 5.833, "c": 8.22}, "sites": [["Co", "4c", 0.25, 0.25, 0.375], ["Ga", "4a", 0, 0.2559, 0], ["Al", "4b", 0.5, 0.2561, 0], ["O", "8d", 0.0312, 0.259, 0.7576], ["O", "8d", 0.2591, 0.4793, 0.9828]]}}, "notes_on_the_results": {"notes": ["Through its 4 O, Co shares corners with 6 Ga and 6 Al. Through its 6 O, Ga shares edges with 2 Ga and 4 Al, and corners with 6 Co. Through its 6 O, Al shares edges with 4 Ga and 2 Al, and corners with 6 Co.", "Another structure of this formula, one from OQMD in space group P4_122 too, lies 2 meV per atom above the crystal, which counts as a tie, and its volume is about 2% smaller.", "Occupations of the d shells' natural orbitals, out of 1 for each spin, with U = 2.3 eV on Co: Co, majority 1.00 × 2, 0.99 × 3 and minority 1.00 × 2, 0.09 × 3.", "The electrons with a U may settle in several states, and this is the lowest that a search found in this cell.", "The band gap is direct, at Γ."]}, "run_times": {"relaxation_and_ground_state": ["The learned potential PET-OMat, first guess at the structure, which DFT may not use (28 atoms): 9 s on 4 vCPUs (AMD EPYC).", "r²SCAN+U single point, 9 runs (28 atoms): from 16 s (36 k-points, light settings) to 31 s (36 k-points, spin-polarised) on 4 vCPUs (AMD EPYC), summing to 3.4 min.", "r²SCAN+U single point, 11 runs (spin-polarised): from 12 s (56 atoms, 16 k-points, light settings) to 31 s (28 atoms, 150 k-points) on 16 vCPUs (AMD EPYC), summing to 3.6 min.", "r²SCAN+U search for the lowest filling of the orbitals, 2 runs (28 atoms, 8 k-points, spin-polarised, light settings): 24 to 77 s each on 4 vCPUs (AMD EPYC).", "r²SCAN+U relaxation (28 atoms, 36 k-points, spin-polarised, 5 steps): 20 s on 16 vCPUs (AMD EPYC).", "r²SCAN+U single point with band energies, 3 runs (28 atoms, 150 k-points, spin-polarised): from 36 s (bands at 18 k-points) to 70 s (bands at 92 k-points) on 16 vCPUs (AMD EPYC), summing to 2.5 min.", "Together these used 2.0 vCPU-hours."]}}